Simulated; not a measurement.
{"formula": "MgFeCl5", "space_group": "C2/c", "property": "magnetic ground state among collinear orders", "method": {"name": "r²SCAN+U+rVV10 (U = 2.5 eV on Fe)", "program": "dft", "known_error": "On oxides and halides with a U in our tests, it told rightly whether a magnet has a net moment or is an antiferromagnet in 158 of 184, missed measured ordered moments by 0.3 μB on average, and gave an order to 10 of 11 that really have none. Its competing phases and elements may have used any of our builds. Put on one zero, their energies agreed within 0.13 meV per atom in nine of ten, but about one magnetic run in fifty ended in another state."}, "notes": ["The moments are spins alone, and a site's is that within a sphere whose radius is about 0.4 of its atom's shortest bond.", "A label such as Cl2 counts that element's sites, in the structure's order.", "In our tests on five chlorides and bromides, the gap in r²SCAN with a U was up to 1.5 eV too narrow."], "caution": "Some of these results are doubtful; see the notes after them.", "structure": {"cell": {"a": 9.644, "b": 9.175, "c": 9.277, "beta": 118.52}, "sites": [["Mg", "4a", 0, 0, 0], ["Fe", "4e", 0, 0.4016, 0.25], ["Cl", "4e", 0, 0.9307, 0.25], ["Cl", "8f", 0.0316, 0.2725, 0.4647], ["Cl", "8f", 0.2042, 0.4486, 0.8421]], "relaxed_in": "r²SCAN+U+rVV10 (U = 2.5 eV on Fe)", "starting_structure": "a calculated one from the Alexandria database"}, "values": {"magnetic_order": "antiferromagnetic", "kind_of_order_is_decided_in_this_method": true, "net_moment_μB_per_formula_unit": 0.0, "site_moments_μB": {"Fe": [3.9, -3.9], "Cl2": [0.13, -0.13], "Cl3": [0.14, -0.14]}, "list_of_orders": [{"order": "the ground state's order (spins opposed in all of the Fe–Fe pairs at 4.98 Å and none at 5.58 Å)", "energy_meV_per_magnetic_atom": -4.0}, {"order": "spins opposed in half of the Fe–Fe pairs at 4.98 Å and half at 5.58 Å", "energy_meV_per_magnetic_atom": -3.8}, {"order": "spins opposed in none of the Fe–Fe pairs at 4.98 Å and all at 5.58 Å", "energy_meV_per_magnetic_atom": -3.5}, {"order": "spins opposed in all of the Fe–Fe pairs at 4.98 Å and half at 5.58 Å", "energy_meV_per_magnetic_atom": -2.4}, {"order": "parallel spins", "energy_meV_per_magnetic_atom": 0}]}, "ground_state": {"method": "r²SCAN+U+rVV10", "program": "dft", "energy_above_hull_meV_per_atom": 95}, "notes_on_the_results": {"notes": ["By their coarse meshes of k-points, the list's energies can be several meV off.", "Spins are opposed in all of the Fe–Fe pairs at 4.98 Å and in none at 5.58 Å. The spins form alternating (1 0 −1) layers, 4.1 Å apart.", "This is the lowest state found from 16 collinear starts. The list's distances and energies, per Fe, are from rougher runs with fewer k-points, on the structure relaxed from parallel spins. With the full k-points, and relaxed only where that promised a gain, this state lies 4.0 meV per Fe below parallel spins. Relaxing this order promised next to no gain, so its structure is the one to which the parallel start relaxed. The list leaves out further states, from −2.4 up."]}}